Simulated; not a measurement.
{"formula": "Y5Rh2Pd", "space_group": "I4/mcm", "property": "electric field gradients and quadrupole couplings", "method": {"name": "r²SCAN", "program": "our DFT code", "known_error": "In our tests on 74 crystals, none a known magnet or with a U, 83 quadrupole couplings lay typically 10% from the measured ones, but small ones can be far off, and in four salts with nearly degenerate d orbitals Fe's Mössbauer splittings were mostly 1.6 to 3 times too large."}, "notes": ["The gradients are for atoms at rest. Vzz is the tensor's principal value of largest size. A coupling is the size of eQVzz/h, for the isotope's tabulated quadrupole moment Q (Stone, IAEA, INDC(NDS)-0833, 2021). A site's number counts its element's sites in the structure's order.", "The gradient at Pd is what is left of large parts that cancel. In our repeats of gradients over 0.3 × 10²¹ V/m² that passed our other checks, our DFT code's and VASP's sizes differed by over a quarter at 3 of 36 sites of Pd and 12 of 55 of Pt.", "The gradients are those of the magnetic state, whose order, uneven filling of the orbitals or slight distortion can give a site a gradient or an asymmetry that the structure's symmetry forbids. Where it makes a site's atoms differ, the largest is given. An NQR line leaves out the hyperfine field of that order, which would split it."], "caution": "Some of these results are doubtful; see the notes after them.", "values": {"sites": {"Y1": {"Vzz_1e21_V_per_m2": 5.15, "asymmetry": 0.0}, "Y2": {"Vzz_1e21_V_per_m2": null}, "Rh": {"Vzz_1e21_V_per_m2": -6.93, "asymmetry": 0.29}, "Pd": {"Vzz_1e21_V_per_m2": -3.97, "asymmetry": 0.0, "Vzz_axis": "along c (towards a neighbouring Y)", "isotope": "105Pd", "quadrupole_coupling_size_MHz": 63.4, "highest_NQR_line_MHz": 19.0}}}, "structure": {"cell": {"a": 7.503, "c": 13.691}, "sites": [["Y", "4c", 0, 0, 0], ["Y", "16l", 0.1665, 0.6665, 0.14], ["Rh", "8h", 0.365, 0.865, 0], ["Pd", "4a", 0, 0, 0.25]], "relaxed_in": "r²SCAN", "starting_structure": "a calculated one from the Alexandria database"}, "ground_state": {"method": "r²SCAN", "program": "our DFT code", "energy_above_hull_meV_per_atom": 29, "magnetic_order": "ferromagnetic", "kind_of_order_is_decided_in_this_method": false}, "notes_on_the_results": {"notes": ["In 10²¹ V/m², Vzz comes out as +1.18 (asymmetry 0.64) at Y2. That isn't given as a value, since it changes much with the k-points.", "At Pd, a coarser mesh of k-points changes the gradient by 13%.", "By Löwdin's projections, Pd's d orbitals hold 9.35 electrons, and dxy + dx²−y² − (dxz + dyz)/2 − dz² is 0.00, with z along the axis of Vzz. These counts move charge from anions to cations, so they compare only between sites with like neighbours, and to about 0.03 electron. A positive imbalance makes Vzz more positive, but uneven p orbitals, which aren't counted, often outweigh it.", "At Y1 and Rh, a coarser mesh of k-points may change the gradient by up to a quarter, or by 0.04 × 10²¹ V/m² where it is small.", "The remaining notes are on the crystal's structure and ground state.", "The magnetic order is undecided, since the lowest states are too close to rank with confidence. DFT often gives a metal weak moments that the real one lacks, so this one's may not be real."]}, "run_times": {"this_property": ["Our DFT code, r²SCAN single point with electric field gradients, 2 runs (16 atoms, spin-polarised): 49 s (245 k-points) and 2.0 min (600 k-points) on 16 vCPUs (AMD EPYC).", "Our DFT code, r²SCAN single point, 2 runs (16 atoms, 245 k-points, spin-polarised): 45 to 65 s each on 16 vCPUs (AMD EPYC).", "Together these used 75 vCPU-minutes."]}}